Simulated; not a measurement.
{"formula": "Sr2PdSnO6", "space_group": "P2_1/c", "property": "relaxed structure and formation energy", "method": {"name": "r²SCAN", "program": "dft", "known_error": "On oxides and halides in our tests, it missed measured formation enthalpies by 0.07 eV per atom and volumes by 1% on average. Its competing phases and elements may have used one too. Put on one zero, their energies agreed within 0.13 meV per atom in nine of ten, but about one magnetic run in fifty ended in another state."}, "notes": ["A learned potential took the relaxation's first steps, and DFT finished it. No distortion of lower symmetry was looked for, except any that an order of spins or orbitals brings, so the crystal may be unstable against one.", "The values with spin–orbit coupling rest on a further run, with no atom moved. All the others leave it out.", "The hull is built from a list of measured and predicted phases of these elements, in the same method. Most of those were relaxed by a learned potential and then loosely by DFT, which in a few left the potential's cell as it was.", "In our tests the cohesive energies of 22 transition metals missed by 0.4 eV per atom on average, and a compound carries its elements' errors in proportion.", "A label such as O1 counts that element's sites, in the structure's order.", "Through its 9 O, Sr shares faces with 1 Pd and 1 Sn, edges with 6 Sr, 3 Pd and 3 Sn, and corners with 6 Sr. Through its 6 O, Pd shares faces with 2 Sr, edges with 6 Sr, and corners with 6 Sn. Through its 6 O, Sn shares faces with 2 Sr, edges with 6 Sr, and corners with 6 Pd.", "Our list of phases has no other structure of this formula, so none was compared.", "The gap of an oxide of Zn, Cd, In or tetravalent Sn in r²SCAN is often half the real one."], "structure": {"cell": {"a": 5.669, "b": 5.641, "c": 9.771, "beta": 125.28}, "sites": [["Sr", "4e", 0.2433, 0.0301, 0.7491], ["Pd", "2a", 0, 0, 0], ["Sn", "2d", 0.5, 0, 0.5], ["O", "4e", 0.1774, 0.2188, 0.4631], ["O", "4e", 0.2432, 0.715, 0.4626], ["O", "4e", 0.318, 0.0104, 0.2476]], "relaxed_in": "r²SCAN", "before_relaxation": {"source": "a calculated one from the Alexandria database", "space_group": "P2_1/c", "cell": {"a": 5.739, "b": 5.746, "c": 9.896, "beta": 125.19}, "sites": [["Sr", "4e", 0.2414, 0.0376, 0.7491], ["Pd", "2a", 0, 0, 0], ["Sn", "2d", 0.5, 0, 0.5], ["O", "4e", 0.1686, 0.214, 0.459], ["O", "4e", 0.2441, 0.7114, 0.4584], ["O", "4e", 0.3259, 0.0166, 0.2479]]}}, "values": {"formation_energy_eV_per_atom": -2.024, "energy_above_hull_meV_per_atom": 31, "cohesive_energy_eV_per_atom": 4.82, "band_gap_eV": 0.94, "gap_is_direct": false, "least_direct_gap_eV": 0.95, "density_g_per_cm3": 6.46, "volume_Å3_per_atom": 12.76, "magnetic_order": "none", "formation_energy_with_spin_orbit_eV_per_atom": -2.024, "band_gap_with_spin_orbit_eV": 0.91, "least_direct_gap_with_spin_orbit_eV": 0.91, "dimensions_of_bonding": 3, "is_polar": false, "nearest_neighbours_Å": {"Pd–O": 2.02, "Sn–O": 2.05, "Sr–O": 2.48}, "neighbours": {"Sr": "9 O at 2.48 to 3.08 Å [1 more O at 3.21 Å]", "Pd": "6 O at 2.02 Å [PdO₆ octahedron]", "Sn": "6 O (4 at 2.05 and 2 at 2.06 Å) [SnO₆ octahedron]", "O1": "1 Pd at 2.02 Å, 1 Sn at 2.06 Å (Pd–O–Sn 157°) and 3 Sr (1 at 2.50, 1 at 2.72 and 1 at 2.81 Å)", "O2": "1 Pd at 2.02 Å, 1 Sn at 2.05 Å (Pd–O–Sn 158°) and 3 Sr (1 at 2.50, 1 at 2.71 and 1 at 2.83 Å)", "O3": "1 Pd at 2.02 Å, 1 Sn at 2.05 Å (Pd–O–Sn 157°) and 3 Sr (1 at 2.48, 1 at 2.63 and 1 at 3.08 Å)"}, "shortest_distances_of_other_pairs_Å": {"Sr–Pd": 3.31, "Sr–Sn": 3.32, "Sr–Sr": 3.95, "Pd–Sn": 3.99}, "lowest_mixture_of_other_formulas": [{"formula": "SrSnO3", "space_group": "Pnma", "share_of_atoms": 0.5, "formation_energy_eV_per_atom": -2.482, "structure_is_from": "the Materials Project"}, {"formula": "Sr2Pd3O8", "space_group": "C2/m", "share_of_atoms": 0.3, "formation_energy_eV_per_atom": -1.389, "structure_is_from": "Alexandria"}, {"formula": "Sr7Pd4O15", "space_group": "Pc", "share_of_atoms": 0.2, "formation_energy_eV_per_atom": -1.985, "structure_is_by_analogy": true}], "energy_above_that_mixture_meV_per_atom": 31}, "notes_on_the_results": {"notes": ["The formation energy is relative to fcc Sr (ferromagnetic in r²SCAN, unlike the real metal; the moments lower that metal by about 8 meV per Sr atom), fcc Pd (ferromagnetic in r²SCAN, unlike the real metal; the moments lower that metal by about 10 meV per Pd atom), grey Sn and O₂ molecules.", "No moments survive from a start with parallel spins.", "The band gap is indirect, from the zone-boundary point k = (0.5, 0.5, −0.5) to Γ. The least direct gap lies at the zone-boundary point k = (0.5, 0.5, −0.5). Here k is in the reciprocal axes of the conventional cell."]}, "run_times": {"relaxation_and_ground_state": ["The learned potential PET-MAD, first guess at the structure, which DFT may not use (20 atoms): 16 s on 4 vCPUs (AMD EPYC).", "r²SCAN single point, 2 runs (20 atoms): 18 s (60 k-points) and 22 s (36 k-points, spin-polarised) on 4 vCPUs (AMD EPYC).", "r²SCAN single point, 2 runs (20 atoms): 14 s (192 k-points) and 15 s (150 k-points) on 16 vCPUs (AMD EPYC).", "r²SCAN relaxation (20 atoms, 72 k-points, 5 steps): 13 s on 16 vCPUs (AMD EPYC).", "r²SCAN single point with band energies, 3 runs (20 atoms, 96 k-points): from 10 s (bands at 9 k-points) to 24 s (bands at 21 k-points) on 16 vCPUs (AMD EPYC), summing to 49 s.", "r²SCAN+SOC single point with band energies (20 atoms, 60 k-points, bands at 11 k-points): 24 s on 16 vCPUs (AMD EPYC).", "Together these used 34 vCPU-minutes."]}}